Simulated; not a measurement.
{"formula": "BaTiO3", "space_group": "P6_3/mmc", "property": "point defect", "of": {"defect": "K on Ba's site", "site": ["Ba", "4f", "1/3", "2/3", 0.097]}, "method": {"name": "r²SCAN supercell at one k-point, searched from several starting structures in PBEsol, corrected for its size, and set against HSE06's band edges", "program": "VASP 6.6.1, with our DFT code for the band edges and the permittivity, and pydefect 0.10.1 for the correction", "known_error": "Twenty-four acceptors' levels were 0.26 eV from measured ones on average, and mostly too deep; formation energies were 0.5 eV off for Schottky and Frenkel pairs, nearly all in halides, and a like calculation of neutral oxygen vacancies was 0.8 eV off."}, "notes": ["This K has no valence electron left to give once the defect's charge is −1, so at +1 the further holes are on the host's atoms. Only the nearest neighbours are listed, so longer bonds may be left out.", "The remaining notes are on the crystal's structure and ground state.", "The crystal lies 8 meV per atom above another structure of this formula, a measured one (COD 9016624) in space group R3m.", "A real form can lie above another if it is made at high pressure or temperature. DFT can also misrank two forms, as r²SCAN puts rutile above anatase, and hcp Co above bcc.", "The gap in r²SCAN is typically 20 to 30% too narrow, by our tests."], "caution": "Some of these results are doubtful; see the notes after them.", "structure": {"cell": {"a": 5.727, "c": 13.954}, "sites": [["Ba", "2b", 0, 0, 0.25], ["Ba", "4f", "1/3", "2/3", 0.097], ["Ti", "2a", 0, 0, 0], ["Ti", "4f", "1/3", "2/3", 0.6537], ["O", "6h", 0.5179, 0.0358, 0.25], ["O", "12k", 0.1652, 0.3304, 0.5806]], "relaxed_in": "r²SCAN", "starting_structure": "a measured one from the Crystallography Open Database"}, "values": {"stable_charges": null, "transition_levels": null, "formation_energy_with_fermi_level_at_valence_band_top_eV": null, "formation_energy_with_fermi_level_in_mid_gap_eV": null}, "ground_state": {"method": "r²SCAN", "program": "our DFT code", "energy_above_hull_meV_per_atom": 8, "magnetic_order": "none"}, "notes_on_the_results": {"notes": ["By its imaginary polar vibration the perfect crystal would distort at 0 K, and these numbers are for the undistorted form.", "Charges from +1 to −1 were calculated, in a supercell of 90 atoms whose images lie 9.9 Å apart. There, at one mean-value k-point, away from Γ, VASP relaxed eleven defect structures with PBEsol, and then, with r²SCAN, the best at each charge that the defect held. A relaxation stops, often at its first step in the second functional, once it is predicted to gain under 4 meV more in the first or 8 meV in the second, and that gain is counted. One that runs out of steps may have up to 50 meV left. The size correction (after Kumagai and Oba) uses a static permittivity taken as 121 to over 200 by axis. In our DFT code's perturbation theory with r²SCAN a polar vibration is imaginary, at 123i cm⁻¹, so the crystal has no static permittivity of its own, and that vibration is taken as real and very soft. Of two sites it is on the one that is lowest at a charge of −1, by 0.11 eV in PBEsol. Its other charges were started only there, and on another site its levels may differ.", "The band edges are HSE06's, by our DFT code, 3.3 eV apart. Aligned by the mean electrostatic potential, HSE06's valence-band top lies 0.72 eV below r²SCAN's, and its conduction-band bottom 0.40 eV above r²SCAN's, whose gap is 2.19 eV with the supercell's settings. Unless it is said below, a deep level stays put while those edges move, so its depth changes by that edge's shift.", "The defect's levels aren't settled, since the perfect crystal itself gains by the distortion that the defect sets off.", "What follows is what came out all the same, and none of it is settled. Started from the distortion around one of the defect's states, the perfect supercell falls by 0.11 eV in PBEsol, and each state's energy may hold a gain of that kind. As the Fermi level rises through the gap, the defect's charge goes from +1 to 0, then −1. (+1/0) isn't settled: it comes out 0.17 eV above the valence-band top and 3.15 eV below the conduction-band bottom, but would move towards the trapped hole's level by as much as that one is too deep. The crossing (+1/−1) doesn't depend on that, and lies 0.43 eV above the valence-band top. (0/−1) lies 0.70 eV above the valence-band top and 2.62 eV below the conduction-band bottom: its hole traps itself on a pair of O that were 2.56 Å apart. That comes from the closed shell's own orbital, counted from the band edge, which avoids the self-interaction that spreads such a carrier. This level moves with that edge, so HSE06's shift is no part of its depth.", "At a charge of −1, it has 12 O at 2.82 to 3.05 Å and 4 Ti at 3.32 to 3.39 Å, where Ba had 12 O at 2.81 to 2.99 Å and 4 Ti at 3.40 to 3.50 Å. At a charge of +1, it has 11 O at 2.43 to 3.07 Å and 2 Ti at 3.23 to 3.34 Å, where Ba had 12 O at 2.81 to 2.99 Å and 3 Ti at 3.40 Å (of which 1 Ti is now 3.73 Å away and 1 O is now 3.07 Å away), and lies 0.3 Å off the site, and one O atom has moved 1.4 Å off its site, and two O have formed a bond of 1.49 Å. At a charge of 0 the defect has the trapped hole. It is shared by two O, which close from 2.56 to 2.27 Å and hold 43% of its orbital each.", "Formation energy, not settled: 0.11 eV with the Fermi level in mid-gap (0.90 eV at the valence-band top and −1.55 eV at the conduction-band bottom), under the conditions of growth that favour the defect most, with chemical potentials, counted from the elements at 0 K, of −2.27 eV for K and −5.60 eV for Ba, in equilibrium with O₂ gas at 1000 K and 1 bar, solid K₂TiO₃ from the Materials Project and solid K₂Ti₃O₇ (structure by analogy). Where the energy is below zero, the defect would form until it had moved the Fermi level.", "At a charge of 0 the defect can capture an electron from the conduction-band bottom, which frees 2.62 eV. Its luminescence isn't settled, since its levels aren't, so these numbers are only for information. The atoms then move, by 2.3 amu^½ Å in mass-weighted distance, and give 1.27 eV to phonons, so the emission peaks at 1.34 eV. Of that relaxation, 0.30 eV is the correction for the cell's size, mostly for the ions' polarisation beyond it. The motion and its forces are only those within the cell. By the forces that set off that motion, the phonons' mean energy is 64 meV, and so the Huang–Rhys factor is 20. That makes the band 0.67 eV wide at half its height in the cold, and 0.73 eV at 300 K. The two states' parabolas cross 0.35 eV up, which is the classical barrier to capture without light. Any error in HSE06's gap passes into these energies."]}, "run_times": {"this_property": ["Our DFT code, r²SCAN single point (30 atoms, 32 k-points): 21 s on 4 vCPUs (Intel Xeon Platinum 8488C).", "Our DFT code, HSE06 single point (30 atoms, 32 k-points): 66 s on 16 vCPUs (AMD EPYC).", "Our DFT code, r²SCAN single point with band energies (30 atoms, 75 k-points, bands at 4 k-points): 23 s on 4 vCPUs (Intel Xeon 6975P-C).", "Our DFT code, r²SCAN DFPT Γ-point phonons, permittivity and Born charges with their ground state (30 atoms, 50 k-points, further k-points of its own for the field's response): 1.8 min on 16 vCPUs (AMD EPYC).", "pydefect, finite-size charge corrections, 19 runs: 2 to 5 s each on 4 vCPUs, summing to 54 s.", "Its runs, timed or not, include those on the perfect crystal, and any on an element, but not those behind its hull of competing phases."]}}